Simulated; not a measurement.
{"material": "TiAl(101) on ZrO₂(101) (tetragonal zirconia structure)", "family": "metal films on oxides and halides", "design": {"metal": "TiAl(101)", "substrate": "t-ZrO2(101)"}, "interface": "TiAl(101) on ZrO₂(101) (tetragonal zirconia structure)", "metal_structure": "L1₀", "model": "A clean film on a clean face, at 0 K. It is strained to a common cell with at least six of its atoms to a layer, and never to a smaller one or a multiple of that, even where the two lattices match, so it usually meets the face at many different sites. The work of adhesion is the work to part them, or twice the metal's surface energy if that is less. The contact angle follows from it by the Young–Dupré equation.", "method": "r²SCAN+rVV10 with PAW at 450 eV, in the DFT code. The learned potential PET-MAD searched for the face's reconstruction and the film's placing, and DFT relaxed the lowest that it found, with the ceramic's lower half held and the film's outer layers rigid. There is no dipole correction. Each material's crystal and surface energy, and an insulator's band edges, were calculated once beforehand, and aren't among this design's timed runs.", "check_against_measurements": {"summary": "The work of adhesion was compared with published wetting, mostly read at second hand (Harding 1970, Ogino 1973, Li 1992, Gladkikh 2015, and others). Nearly all is of liquid drops, whose works were divided by 0.78, the median ratio of the liquids' measured tensions to the calculated surface energies. On 46 pairs, changes were 0.73 J/m² off, against 0.84 for predicting none, but changes of substrate alone were no better than predicting none, and Fe, Co and Ni on silica came out about 1 J/m² too low. So the least change is supported only for a change of metal. A single contact angle, fitted to all pairs, does better, at 0.60. Pairs that reacted in the laboratory were left out, though some are allowed here, such as Ti on MgO. The angle was not scored, and the height and the barrier are unchecked. Three pairs that were found later, on Y₂O₃ and BaTiO₃, were missed by 0.4 to 0.6 J/m², and leave those figures nearly as they are. Only 16 of the listed crystals were compared, so the rest are unchecked, as are films of Sb, Bi and compounds.", "properties": {"work of adhesion": {"bar": "missed, with an error in a change of 0.73 J/m² where at most 0.45 was allowed, and 73% of signs right where 80% were needed", "least_change_taken_as_resolved": "0.8 J/m²"}}, "failed": {"a work of adhesion's change between two substrates": "an error in a change of 0.68 J/m², against a bar of 0.45 and 0.60 for predicting no change"}}, "known_limit": "The work to part is the strained film's, while the metal's surface energy is the unstrained one. The contact angle, the cap on the work of adhesion and any interface energy therefore mix the two, and may be biased where the strain changes the film's area by over 5%, as it does in this cell. The size of that bias wasn't calculated.", "warnings": ["The film is perfectly ordered, and none of its elements is let gather at a face. Its contact angle is only formal."], "work_of_adhesion_J_per_m2": 1.68, "work_to_part_J_per_m2": 1.68, "work_to_part_before_sides_relax_J_per_m2": 3.39, "work_to_part_by_PET_MAD_J_per_m2": 1.36, "given_back_as_sides_relax_J_per_m2": {"film": 0.24, "ceramic": 1.47}, "contact_angle_degrees": 100, "metal_surface_energy_J_per_m2": 2.05, "ceramic_surface_energy_mean_of_both_faces_J_per_m2": 1.48, "first_layer_above_highest_ceramic_atom_angstrom": 1.2, "first_layer_to_nearest_ceramic_atom": {"Al–O": {"least_angstrom": 1.86, "mean_angstrom": 2.44, "film_atoms": 7, "film_atoms_near_the_least": 3, "near_means_within_angstrom": 0.35}, "Al–Zr": {"least_angstrom": 2.91, "mean_angstrom": 3.07, "film_atoms": 7, "film_atoms_near_the_least": 7, "near_means_within_angstrom": 0.35}, "Ti–O": {"least_angstrom": 2.03, "mean_angstrom": 2.17, "film_atoms": 7, "film_atoms_near_the_least": 7, "near_means_within_angstrom": 0.35}, "Ti–Zr": {"least_angstrom": 2.94, "mean_angstrom": 3.06, "film_atoms": 7, "film_atoms_near_the_least": 6, "near_means_within_angstrom": 0.35}}, "in_the_top_angstrom_of_a_cell_of_the_bare_face": "2 O and 2 Zr", "area_angstrom2": 90.9, "film_principal_strains": [-0.0268, -0.0364], "angle_as_laid_between_film_shortest_in_plane_bond_and_face_shortest_repeat_degrees": 19.4, "k_mesh": [4, 2, 1], "electron_barrier_with_HSE06_edges_eV": 1.33, "ceramic_HSE06_gap_on_its_mesh_eV": 5.71, "barrier_range_over_the_middle_atoms_eV": 0.64, "barrier_definition": "The bulk's HSE06 conduction edge, lined up on the electrostatic potential at the slab's middle atoms, less the slab's r²SCAN+rVV10 Fermi level. The range is the span of those atoms' line-ups. That span is between single sites of a thin, relaxed slab, and isn't the mean's error. In 173 test designs the innermost atoms alone moved the mean by at most about 0.25 eV.", "bulk_HSE06_and_r2SCAN_edges_seconds_on_16_CPUs": 43, "crystals": ["TiAl is indexed in P4/mmm, with a = 2.806 Å, c = 4.057 Å, as DFT relaxed it. It started from the Materials Project's entry mp-1953, which PET-MAD relaxed first."], "structure_relaxed_by_PET_MAD": {"cell_angstrom": [[-6.321, 3.593, 0.0], [-6.321, -10.78, 0.0], [0.0, 0.0, 27.596]], "elements": ["O", "O", "O", "O", "O", "O", "O", "O", "Zr", "Zr", "Zr", "Zr", "Zr", "Zr", "Zr", "Zr", "O", "O", "O", "O", "O", "O", "O", "O", "O", "O", "O", "O", "O", "O", "O", "O", "Zr", "Zr", "Zr", "Zr", "Zr", "Zr", "Zr", "Zr", "O", "O", "O", "O", "O", "O", "O", "O", "O", "O", "O", "O", "O", "O", "O", "O", "Zr", "Zr", "Zr", "Zr", "Zr", "Zr", "Zr", "Zr", "O", "O", "O", "O", "O", "O", "O", "O", "Ti", "Ti", "Ti", "Ti", "Ti", "Ti", "Ti", "Al", "Al", "Al", "Al", "Al", "Al", "Al", "Ti", "Ti", "Ti", "Ti", "Ti", "Ti", "Ti", "Al", "Al", "Al", "Al", "Al", "Al", "Al", "Ti", "Ti", "Ti", "Ti", "Ti", "Ti", "Ti", "Al", "Al", "Al", "Al", "Al", "Al", "Al", "Ti", "Ti", "Ti", "Ti", "Ti", "Ti", "Ti", "Al", "Al", "Al", "Al", "Al", "Al", "Al"], "positions_angstrom": [[-7.342, -5.202, 5.5], [-7.342, -1.609, 5.5], [-7.342, -8.796, 5.5], [-1.021, -1.609, 5.5], [-10.836, -7.143, 5.751], [-4.515, -7.143, 5.751], [-4.515, 0.044, 5.751], [-4.515, -3.549, 5.751], [-5.489, -8.908, 6.36], [-5.489, -5.314, 6.36], [-5.489, 1.873, 6.36], [-5.489, -1.721, 6.36], [-8.568, -7.261, 6.455], [-8.568, -3.668, 6.455], [-2.247, -0.074, 6.455], [-2.247, -3.668, 6.455], [-9.403, -5.397, 7.049], [-9.403, -1.803, 7.049], [-9.403, -8.99, 7.049], [-3.082, -1.803, 7.049], [-6.687, -7.078, 7.276], [-6.687, -3.484, 7.276], [-0.366, 0.109, 7.276], [-6.687, 0.109, 7.276], [-5.256, -8.886, 8.438], [-5.256, -5.293, 8.438], [-5.256, 1.894, 8.438], [-5.256, -1.7, 8.438], [-8.82, -7.187, 8.737], [-8.82, -3.594, 8.737], [-2.499, -0.0, 8.737], [-2.499, -3.594, 8.737], [-9.674, -5.39, 9.327], [-3.353, -5.39, 9.327], [-3.353, 1.797, 9.327], [-3.353, -1.797, 9.327], [-6.514, -7.187, 9.327], [-6.514, -3.594, 9.327], [-0.192, -0.0, 9.327], [-6.514, -0.0, 9.327], [-7.422, -5.379, 9.966], [-7.379, -1.878, 9.978], [-7.35, -8.917, 10.018], [-7.382, 1.828, 9.893], [-10.975, -7.171, 10.288], [-4.595, -7.067, 10.164], [-4.688, 0.088, 10.292], [-4.602, -3.482, 10.204], [-9.574, -5.262, 11.373], [-3.262, -5.328, 11.588], [-9.461, -8.94, 11.482], [-3.168, -1.713, 11.518], [-6.545, -7.001, 11.775], [-6.612, -3.732, 11.861], [-0.553, 0.018, 11.725], [-7.373, -0.05, 11.576], [-7.775, -5.422, 12.216], [-7.533, -1.855, 12.389], [-7.448, -8.861, 12.289], [-1.231, -1.812, 12.258], [-10.822, -7.306, 12.42], [-4.406, -7.156, 12.231], [-4.11, 0.081, 12.345], [-4.564, -3.552, 12.263], [-5.303, -8.991, 12.766], [-4.826, -5.481, 13.637], [-5.49, 1.571, 12.712], [-5.449, -1.552, 12.666], [-8.826, -7.048, 13.225], [-8.94, -3.918, 13.422], [-2.28, 0.882, 13.759], [-3.626, -2.814, 13.915], [-14.459, -4.478, 15.072], [-10.609, -0.534, 15.258], [-15.22, -1.946, 14.996], [-13.498, -7.071, 15.169], [-11.493, 2.038, 14.755], [-9.756, -3.009, 15.108], [-12.353, 4.821, 14.833], [-9.85, 4.111, 15.188], [-12.535, -2.489, 14.962], [-17.114, -3.915, 15.385], [-8.735, 1.527, 15.138], [-13.299, 0.088, 15.196], [-11.729, -5.073, 14.859], [-7.831, -0.977, 15.184], [-10.976, 5.186, 17.464], [-13.687, -1.481, 17.406], [-11.954, -6.589, 17.533], [-10.026, 2.576, 17.398], [-14.606, 1.055, 17.483], [-12.812, -4.036, 17.407], [-9.146, 0.006, 17.496], [-14.614, -6.09, 17.448], [-10.985, -2.031, 17.468], [-15.511, -3.51, 17.451], [-7.335, 2.073, 17.43], [-11.868, 0.581, 17.436], [-10.104, -4.588, 17.396], [-12.726, 3.116, 17.343], [-15.798, -5.099, 19.788], [-12.186, -0.992, 19.788], [-16.701, -2.532, 19.788], [-8.574, 3.115, 19.788], [-13.089, 1.575, 19.788], [-11.283, -3.559, 19.788], [-7.671, 0.548, 19.788], [-13.089, -5.612, 19.788], [-9.477, -1.505, 19.788], [-13.992, -3.046, 19.788], [-5.865, 2.601, 19.788], [-10.38, 1.061, 19.788], [-14.895, -0.479, 19.788], [-11.283, 3.628, 19.788], [-14.337, -4.6, 22.096], [-10.725, -0.494, 22.096], [-15.24, -2.034, 22.096], [-13.434, -7.167, 22.096], [-11.628, 2.073, 22.096], [-9.822, -3.06, 22.096], [-12.531, 4.64, 22.096], [-9.822, 4.127, 22.096], [-12.531, -2.547, 22.096], [-17.046, -4.087, 22.096], [-8.919, 1.56, 22.096], [-13.434, 0.02, 22.096], [-11.628, -5.114, 22.096], [-8.016, -1.007, 22.096]]}, "structure_relaxed_by_DFT": {"cell_angstrom": [[-6.321, 3.593, 0.0], [-6.321, -10.78, 0.0], [0.0, 0.0, 27.596]], "elements": ["O", "O", "O", "O", "O", "O", "O", "O", "Zr", "Zr", "Zr", "Zr", "Zr", "Zr", "Zr", "Zr", "O", "O", "O", "O", "O", "O", "O", "O", "O", "O", "O", "O", "O", "O", "O", "O", "Zr", "Zr", "Zr", "Zr", "Zr", "Zr", "Zr", "Zr", "O", "O", "O", "O", "O", "O", "O", "O", "O", "O", "O", "O", "O", "O", "O", "O", "Zr", "Zr", "Zr", "Zr", "Zr", "Zr", "Zr", "Zr", "O", "O", "O", "O", "O", "O", "O", "O", "Ti", "Ti", "Ti", "Ti", "Ti", "Ti", "Ti", "Al", "Al", "Al", "Al", "Al", "Al", "Al", "Ti", "Ti", "Ti", "Ti", "Ti", "Ti", "Ti", "Al", "Al", "Al", "Al", "Al", "Al", "Al", "Ti", "Ti", "Ti", "Ti", "Ti", "Ti", "Ti", "Al", "Al", "Al", "Al", "Al", "Al", "Al", "Ti", "Ti", "Ti", "Ti", "Ti", "Ti", "Ti", "Al", "Al", "Al", "Al", "Al", "Al", "Al"], "positions_angstrom": [[-7.342, -5.202, 5.5], [-7.342, -1.609, 5.5], [-7.342, -8.796, 5.5], [-1.021, -1.609, 5.5], [-10.836, -7.143, 5.751], [-4.515, -7.143, 5.751], [-4.515, 0.044, 5.751], [-4.515, -3.549, 5.751], [-5.489, -8.908, 6.36], [-5.489, -5.314, 6.36], [-5.489, 1.873, 6.36], [-5.489, -1.721, 6.36], [-8.568, -7.261, 6.455], [-8.568, -3.668, 6.455], [-2.247, -0.074, 6.455], [-2.247, -3.668, 6.455], [-9.403, -5.397, 7.049], [-9.403, -1.803, 7.049], [-9.403, -8.99, 7.049], [-3.082, -1.803, 7.049], [-6.687, -7.078, 7.276], [-6.687, -3.484, 7.276], [-0.366, 0.109, 7.276], [-6.687, 0.109, 7.276], [-5.256, -8.886, 8.438], [-5.256, -5.293, 8.438], [-5.256, 1.894, 8.438], [-5.256, -1.7, 8.438], [-8.82, -7.187, 8.737], [-8.82, -3.594, 8.737], [-2.499, 0.0, 8.737], [-2.499, -3.594, 8.737], [-9.674, -5.39, 9.327], [-3.353, -5.39, 9.327], [-3.353, 1.797, 9.327], [-3.353, -1.797, 9.327], [-6.514, -7.187, 9.327], [-6.514, -3.594, 9.327], [-0.192, 0.0, 9.327], [-6.514, 0.0, 9.327], [-7.421, -5.374, 9.905], [-7.403, -1.877, 9.916], [-7.368, -8.909, 9.944], [-7.393, 1.808, 9.823], [-10.973, -7.182, 10.269], [-4.585, -7.112, 10.162], [-4.676, 0.084, 10.263], [-4.589, -3.481, 10.177], [-9.497, -5.287, 11.377], [-3.273, -5.326, 11.546], [-9.454, -8.947, 11.448], [-3.167, -1.706, 11.485], [-6.563, -6.985, 11.712], [-6.577, -3.719, 11.767], [-0.76, -0.01, 11.61], [-7.36, -0.065, 11.533], [-7.7, -5.393, 12.222], [-7.544, -1.884, 12.407], [-7.441, -8.87, 12.268], [-1.233, -1.853, 12.27], [-10.728, -7.264, 12.393], [-4.404, -7.229, 12.25], [-4.111, 0.097, 12.316], [-4.514, -3.542, 12.24], [-5.376, -9.062, 12.368], [-4.862, -5.435, 13.607], [-5.477, 1.617, 12.675], [-5.454, -1.525, 12.634], [-8.776, -7.048, 13.18], [-8.857, -3.768, 13.312], [-2.335, 0.955, 13.769], [-3.564, -2.728, 13.85], [-14.415, -4.414, 15.036], [-10.596, -0.464, 15.204], [-15.189, -1.885, 14.919], [-13.494, -6.988, 15.149], [-11.524, 2.088, 14.696], [-9.735, -2.938, 15.058], [-12.374, 4.876, 14.813], [-9.872, 4.171, 15.155], [-12.516, -2.415, 14.929], [-17.116, -3.828, 15.326], [-8.768, 1.603, 15.134], [-13.274, 0.169, 15.182], [-11.677, -4.973, 15.014], [-7.843, -0.905, 15.134], [-10.958, 5.281, 17.424], [-13.654, -1.402, 17.36], [-11.949, -6.502, 17.522], [-9.999, 2.666, 17.359], [-14.579, 1.124, 17.46], [-12.788, -3.946, 17.373], [-9.118, 0.091, 17.451], [-14.608, -6.002, 17.412], [-10.95, -1.952, 17.424], [-15.511, -3.424, 17.387], [-7.315, 2.16, 17.38], [-11.834, 0.657, 17.391], [-10.082, -4.508, 17.35], [-12.712, 3.189, 17.307], [-15.766, -5.018, 19.741], [-12.154, -0.911, 19.741], [-16.669, -2.451, 19.741], [-8.542, 3.196, 19.741], [-13.057, 1.656, 19.741], [-11.251, -3.478, 19.741], [-7.639, 0.629, 19.741], [-13.057, -5.531, 19.741], [-9.445, -1.425, 19.741], [-13.96, -2.965, 19.741], [-5.833, 2.682, 19.741], [-10.348, 1.142, 19.741], [-14.863, -0.398, 19.741], [-11.251, 3.709, 19.741], [-14.305, -4.52, 22.049], [-10.692, -0.413, 22.049], [-15.208, -1.953, 22.049], [-13.402, -7.086, 22.049], [-11.596, 2.154, 22.049], [-9.79, -2.98, 22.049], [-12.499, 4.721, 22.049], [-9.79, 4.207, 22.049], [-12.499, -2.466, 22.049], [-17.014, -4.006, 22.049], [-8.886, 1.641, 22.049], [-13.402, 0.1, 22.049], [-11.596, -5.033, 22.049], [-7.984, -0.926, 22.049]]}, "notes_on_the_results": {"warnings": ["The ceramic's top, from which the height is taken, is at its highest O, and 0.71 Å above the bare face's. Of the atoms in its outer 1 Å, 4 of 8 O have risen by 0.17 to 0.71 Å, 1 of 8 Zr has risen by 0.21 Å and 3 of 8 O have sunk by 0.23 to 0.54 Å. The rest have kept their heights within 0.1 Å."]}, "run_times": ["search of a film's placings with PET-MAD (128 atoms): 210 s on 16 vCPUs (AMD EPYC).", "r²SCAN+rVV10 relaxation of a slab, 5 runs (56 to 128 atoms): 43 to 504 s each on 16 vCPUs (AMD EPYC, Intel Xeon).", "r²SCAN+rVV10 levels of a slab (128 atoms): 47 s on 16 vCPUs (AMD EPYC)."]}